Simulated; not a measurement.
{"formula": "Ti4Cr2Zn3C3", "space_group": "C2/c", "property": "plasma frequency and Fermi velocity", "method": {"name": "r²SCAN", "program": "The DFT code and BoltzTraP2 26.3.1", "known_error": "In our tests on 28 metals, its plasma frequencies missed the measured ones by 13% in the median and were mostly too high, most of all in the magnets Fe and FeSn, at 1.7 and 2.6 times the measured."}, "notes": ["BoltzTraP2 interpolated the bands from 1469 irreducible k-points. The sums over the Fermi surface are at 300 K, without spin–orbit coupling. The plasma frequency is Drude's, unscreened. All electrons are taken to have one mean free path λ, which isn't calculated. Correlations that make electrons heavier are left out.", "These are the figures of the magnetic order that is given, and can change much with that order.", "The remaining notes are on the crystal's structure and ground state.", "r²SCAN puts the magnetic metals Cr, Fe and Co too low in energy beside many of their compounds, so one that has been made can seem unstable, most of all where that element is among its competing phases.", "r²SCAN can give a metal moments that are too large, or that the real one lacks, and can choose the wrong order."], "structure": {"cell": {"a": 8.967, "b": 5.179, "c": 13.448, "beta": 102.95}, "sites": [["Ti", "8f", 0.1142, 0.0794, 0.0913], ["Ti", "8f", 0.2171, 0.085, 0.4087], ["Cr", "8f", 0.06, 0.4148, 0.9251], ["Zn", "4e", 0, 0.8706, 0.25], ["Zn", "8f", 0.1437, 0.4392, 0.2485], ["C", "4c", 0.25, 0.25, 0], ["C", "8f", 0.0831, 0.2505, 0.5]], "relaxed_in": "r²SCAN", "starting_structure": "a calculated one from the Open Quantum Materials Database"}, "values": {"plasma_frequency_eV": 1.5, "rms_fermi_velocity_1e5_m_per_s": 1.68, "resistivity_times_mean_free_path_1e-16_ohm_m2": 43.2, "lowest_plasma_frequency_eV": 0.96, "highest_plasma_frequency_eV": 1.71, "resistivity_times_mean_free_path_along_best_axis_1e-16_ohm_m2": 36.2, "resistivity_times_mean_free_path_along_worst_axis_1e-16_ohm_m2": 67.5}, "ground_state": {"method": "r²SCAN", "program": "dft", "energy_above_hull_meV_per_atom": 156, "magnetic_order": "antiferromagnetic"}, "notes_on_the_results": {"notes": ["The plasma frequency is 1.71 eV along a, 1.70 along b and 0.96 normal to the ab plane, with a root mean square of 1.50. On their own k-mesh, these sums have 0.39 states per eV and atom at the Fermi level.", "The resistivity times λ is 36.2 × 10⁻¹⁶ Ω m² along a, 37.0 along b and 67.5 normal to the ab plane, with a harmonic mean of 43.2."]}, "run_times": {"this_property": ["r²SCAN single point with band energies, 9 runs (24 atoms, 297 k-points, spin-polarised): from 3.2 min (bands at 188 k-points) to 11 min (bands at 489 k-points) on 16 vCPUs (Intel Xeon), summing to 57 min.", "BoltzTraP2, band interpolation and Boltzmann transport, 4 runs (24 atoms): from 4 s (16 bands, 70 irreducible k-points) to 16 s (18 bands, 1,469 irreducible k-points) on 4 vCPUs (AMD EPYC), summing to 32 s.", "Together these used 15 vCPU-hours."]}}